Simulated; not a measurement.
{"formula": "TlAgPuTe3", "space_group": "Cmcm", "property": "magnetic ordering temperature, exchange couplings and magnons", "method": {"name": "r²SCAN+rVV10 fit to collinear orders' energies, with a classical Monte Carlo", "program": "The DFT code and UppASD 6.0.2", "known_error": "Our tests had too few crystals with such spins to give its error."}, "notes": ["The couplings are from the energies of collinear orders, with the relaxed crystal held. 12 runs were made, in cells of up to 24 atoms. The k-meshes have 32 to 81 points. The order's distortion, which is averaged out of the structure, is left out of these runs too. It lowers the calculated order, so the model can understate that order's stability and its ordering temperature.", "The Curie–Weiss temperature is much rougher than an ordering temperature, and can have the wrong sign where couplings compete.", "With the same couplings, quantum spins S would have mean-field and Curie–Weiss temperatures (S + 1)/S times as large as these classical ones.", "The remaining notes are on the crystal's structure and ground state.", "A partly filled 5f shell has several states in r²SCAN, and a calculation can end in one that is up to 0.1 eV per atom above the lowest, with another gap and another ranking of the magnetic orders.", "r²SCAN+rVV10 can choose the wrong magnetic order, or give one to a crystal that really has none."], "caution": "Some of these results are doubtful; see the notes after them.", "values": {"neel_temperature_K": null}, "structure": {"cell": {"a": 4.422, "b": 14.91, "c": 11.4}, "sites": [["Tl", "4c", 0, 0.2415, 0.25], ["Ag", "4c", 0, 0.5372, 0.25], ["Pu", "4a", 0, 0, 0], ["Te", "4c", 0, 0.9215, 0.25], ["Te", "8f", 0, 0.3612, 0.5473]], "relaxed_in": "r²SCAN+rVV10", "starting_structure": "a calculated one from the Alexandria database"}, "ground_state": {"method": "r²SCAN+rVV10", "program": "dft", "energy_above_hull_meV_per_atom": 22, "magnetic_order": "antiferromagnetic"}, "notes_on_the_results": {"notes": ["The fit is too poor for any of the figures below to be given as a value. Such a misfit comes from couplings of more than two spins, from orbitals that are filled differently in different orders, or from longer couplings than could be fitted.", "They are fitted to E = −Σ J e·e over pairs of unit vectors, so a positive J favours parallel spins. There are 4 couplings, out to 7.8 Å, which take in those of longer bonds. Of the couplings, 2 are too small to tell from none, and taken as none. The model lacks a coupling between spins two steps apart along a row of neighbours, at 8.8 Å, which no order in a merely doubled cell can show. The fit misses the energies by 4.0 meV per spin, where those energies span 27 meV per spin. The spins are Pu 4.0 μB, by the orders' net moments. Spin–orbit coupling is left out, and the functional describes the f moments of Pu badly, so what follows may be far from the truth.", "The chief couplings in meV, each with the first atom's number of such neighbours and how their spins lie: Pu–Pu −7.69 (2 at 4.42 Å, opposed), +3.97 (2 at 5.70 Å, parallel).", "All of one atom's couplings add up to: Pu +23.3 meV. In such a sum each counts as positive where it favours this order. In the model, parallel spins lie 15 meV per spin above this order, with the structure held.", "In the model this order is stable against every small turn, so no spiral, canting or other order lies lower.", "In a classical Monte Carlo (UppASD) it orders at 36 K, against 90 K in mean field. In one direction its order has next to no stiffness, since its layers or chains are hardly coupled or since couplings cancel, and a lone layer or chain of such spins never quite orders. So the Monte Carlo's figure is only an estimate: the temperature at which the order spreads across the finite sample that was simulated, or across one of its layers. Whether and where the real crystal orders would depend on its anisotropy and on quantum fluctuations, which are left out. The Curie–Weiss temperature is −29 K for these classical spins.", "Magnons, by UppASD's linear spin-wave theory without anisotropy: their band is 16 meV wide, and long waves travel at 5.1 km/s in the fastest direction. The long waves' speed in the slowest direction couldn't be settled.", "The remaining notes are on the crystal's structure and ground state.", "The ground state's moments on plutonium are the spins alone, without the orbital moments that spin–orbit coupling brings. The real moments on plutonium, and their order, may be quite different, or they may vanish.", "In its magnetic order, a distortion strains the crystal by up to 0.3% and shifts atoms by up to 0.07 Å, which is averaged out in the structure that is given.", "The ground state's band edges weren't searched for again with spin–orbit coupling, so its gap with that may be too wide.", "In r²SCAN+rVV10, a gap as narrow as this crystal's is often half the real one, or less."]}, "run_times": {"this_property": ["r²SCAN+rVV10 single point, 12 runs (spin-polarised): from 64 s (12 atoms, 81 k-points) to 15 min (24 atoms, 36 k-points) on 16 vCPUs (Intel Xeon), summing to 54 min.", "UppASD, classical Heisenberg Monte Carlo temperature scan with the model's ground state and spin waves (4 spins and 8 couplings per cell, supercells of some thousands of spins): 26 s on 16 vCPUs (AMD EPYC).", "Together these used 15 vCPU-hours."]}}